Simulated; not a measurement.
{"formula": "Sr6MnO8", "space_group": "Fm-3m", "property": "band gap", "method": {"name": "HSE06, without phonons or spin–orbit coupling", "program": "dft", "known_error": "In our tests on 44 magnetic insulators of 3d metals, HSE06 missed the measured gap, mostly an edge of absorption, by 0.7 eV on average, and was usually too wide."}, "notes": ["Whether the gap is direct is judged in the zone of the magnetic cell, which is twice as large as the crystal's primitive cell and folds its bands.", "Excitations within a partly filled d shell can absorb light far below this gap.", "The remaining notes are on the crystal's structure and ground state.", "r²SCAN+U can choose the wrong magnetic order, or give one to a crystal that really has none."], "structure": {"cell": {"a": 9.996}, "sites": [["Sr", "24d", 0, 0.25, 0.25], ["Mn", "4a", 0, 0, 0], ["O", "8c", 0.25, 0.25, 0.25], ["O", "24e", 0.201, 0, 0]], "relaxed_in": "r²SCAN+U (U = 1.7 eV on Mn)", "starting_structure": "a guess, made by putting other elements into another crystal's structure, and relaxing or resizing it with learned potentials"}, "values": {"band_gap_eV": 3.35, "gap_type": "direct", "least_direct_gap_eV": 3.35, "sizes_of_the_largest_moments_within_atomic_spheres_μB": {"Mn": 2.88}}, "ground_state": {"method": "r²SCAN+U", "program": "dft", "energy_above_hull_meV_per_atom": 98, "band_gap_eV": 2.2, "magnetic_order": "antiferromagnetic"}, "notes_on_the_results": {"notes": ["The remaining notes are on the crystal's structure and ground state.", "The spins lie 7.1 Å or more apart and hardly couple, so they would be paramagnetic at all but the lowest temperatures."]}, "run_times": {"this_property": ["HSE06 single point with band energies (30 atoms, 3×3×3 k-mesh, bands at 5 k-points, spin-polarised): 36 s on 32 vCPUs (AMD EPYC)."]}}